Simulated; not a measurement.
{"formula": "Cs3IO5", "space_group": "Cmcm", "property": "point defect", "of": {"defect": "Ba on Cs's site", "site": ["Cs", "8e", 0.2711, 0, 0]}, "method": {"name": "r²SCAN supercell at one k-point, searched from several starting structures in PBEsol, corrected for its size, and set against HSE06's band edges", "program": "VASP 6.6.1, with our DFT code for the band edges and the permittivity, and pydefect 0.10.1 for the correction"}, "notes": ["Each charge's spin was chosen at a k-point that splits degenerate levels, and in PBEsol unless another came close there, so a higher one may be the true one. Only the nearest neighbours are listed, so longer bonds may be left out.", "The remaining notes are on the crystal's structure and ground state.", "The gap in r²SCAN is typically 20 to 30% too narrow, by our tests."], "caution": "Some of these results are doubtful; see the notes after them.", "values": {"stable_charges": null, "transition_levels": null, "formation_energy_with_fermi_level_at_valence_band_top_eV": null, "formation_energy_with_fermi_level_in_mid_gap_eV": null}, "structure": {"cell": {"a": 9.696, "b": 8.817, "c": 9.321}, "sites": [["Cs", "4c", 0, 0.2008, 0.25], ["Cs", "8e", 0.2711, 0, 0], ["I", "4c", 0, 0.7415, 0.25], ["O", "4c", 0, 0.5339, 0.25], ["O", "8f", 0, 0.1685, 0.5722], ["O", "8g", 0.1921, 0.7481, 0.25]], "relaxed_in": "r²SCAN", "starting_structure": "a calculated one from the Materials Cloud three-dimensional crystals database, as copied in the data set Massive Atomic Diversity"}, "ground_state": {"method": "r²SCAN", "program": "our DFT code", "energy_above_hull_meV_per_atom": 0, "magnetic_order": "none"}, "notes_on_the_results": {"notes": ["Charges from +1 to −3 were calculated, in a supercell of 54 atoms whose images lie 9.7 Å apart. There, at one mean-value k-point, away from Γ, VASP relaxed 21 defect structures with PBEsol, and then, with r²SCAN, the best at each charge that the defect held. A relaxation stops, often at its first step in the second functional, once it is predicted to gain under 4 meV more in the first or 8 meV in the second, and that gain is counted. One that runs out of steps may have up to 50 meV left. The size correction (after Kumagai and Oba) uses a static permittivity of 7.9 to 9.3 by axis. Of two sites it is on the one that is lowest at a charge of +1, by 0.60 eV in PBEsol. Its other charges were started only there, and on another site its levels may differ.", "The band edges are HSE06's, by our DFT code, 4.0 eV apart. Aligned by the mean electrostatic potential, HSE06's valence-band top lies 0.86 eV below r²SCAN's, and its conduction-band bottom 0.34 eV above r²SCAN's, whose gap is 2.77 eV with the supercell's settings. These values leave out spin–orbit coupling, which hardly changes the ground state's gap. Unless it is said below, a deep level stays put while those edges move, so its depth changes by that edge's shift.", "The defect's levels aren't settled, since at a charge of −2 and −3 the whole cell rearranged. Started from the same rearrangement, the perfect supercell gains nothing that matters in PBEsol, so the rearrangement is the defect's own, and reaches too far for this cell.", "The study goes on without counting those runs of the defect, so none of the numbers below is settled. That leaves no calculated state at a charge of −2 and −3, though one there may be stable. It may lie far lower, so any formation energy below may be far too high, and any charge beyond those that were calculated is a guess. As the Fermi level rises through the gap, the defect's charge goes from +1 to 0, then −1. (+1/0) lies 2.72 eV above the valence-band top and 1.25 eV below the conduction-band bottom. (0/−1) lies 2.97 eV above the valence-band top and 1.00 eV below the conduction-band bottom. A missing state could only deepen the donor level.", "At a charge of +1, it has 8 O at 2.80 to 3.00 Å, where Cs had 10 O at 3.09 to 3.73 Å (of which 2 O are now 4.14 Å away). At a charge of 0, with one unpaired electron and 95% of the atoms' spin on four O and one I, it has 9 O at 2.76 to 3.42 Å, where Cs had 10 O at 3.09 to 3.73 Å (of which 1 O is now 4.26 Å away), and lies 0.3 Å off the site, and 2 O atoms have moved 0.7 to 0.9 Å off their sites. At a charge of −1, with two unpaired electrons, it has 8 O at 2.74 to 3.29 Å, where Cs had 10 O at 3.09 to 3.73 Å (of which 2 O are now 3.64 to 4.32 Å away), and lies 0.4 Å off the site, and 2 O atoms have moved 0.7 to 0.9 Å off their sites.", "Formation energy, not settled: 0.70 eV with the Fermi level in mid-gap (−1.29 eV at the valence-band top and 0.43 eV at the conduction-band bottom), with chemical potentials, counted from the elements at 0 K, of −5.16 eV for Ba and −1.61 eV for Cs, in equilibrium with solid Cs₅IO₆ (structure by analogy), solid CsI from the Materials Project and solid CsBa₂IO₆ from our own calculations. By these energies the crystal can't form from I₂ and O₂ at 1000 K and 1 bar (−1.06 eV for I and −1.10 eV for O), so the growth that needs the least of those gases is taken, whether or not it is the best. Where the energy is below zero, the defect would form until it had moved the Fermi level.", "At a charge of 0 the defect can capture a hole from the valence-band top, which frees 2.72 eV. Its luminescence isn't settled, since its levels aren't, so these numbers are only for information. The atoms then move, by 11.3 amu^½ Å in mass-weighted distance, and give 1.57 eV to phonons, so the emission peaks at 1.15 eV. Of that relaxation, 0.30 eV is the correction for the cell's size, mostly for the ions' polarisation beyond it. The motion and its forces are only those within the cell. By the forces that set off that motion, the phonons' mean energy is 46 meV, and so the Huang–Rhys factor is 34. That makes the band 0.63 eV wide at half its height in the cold, and 0.75 eV at 300 K. The two states' parabolas cross 0.21 eV up, which is the classical barrier to capture without light. Any error in HSE06's gap passes into these energies.", "At a charge of −1, −2 and −3 at least one starting structure didn't settle, or rearranged the whole cell, and is left out.", "These further numbers aren't settled. States at a charge of −2 and −3 aren't counted, since the whole cell rearranged. If they are counted, then by r²SCAN's own states, at +1, 0, −1, −2 and −3, (−1/−2) lies 0.57 eV below the conduction-band bottom, and the uncounted state at a charge of −3 misses being stable by 0.05 eV."], "on_the_method": {"known_error": "Twenty donors' levels were 0.15 eV from measured ones on average, but the seven deeper than 0.1 eV were 0.4 off and the worst 1.4; formation energies were 0.5 eV off for Schottky and Frenkel pairs, nearly all in halides, and a like calculation of neutral oxygen vacancies was 0.8 eV off."}}, "run_times": {"this_property": ["Our DFT code, r²SCAN single point (18 atoms, 32 k-points): 17 s on 4 vCPUs (AMD EPYC).", "Our DFT code, HSE06 single point (18 atoms, 32 k-points): 71 s on 16 vCPUs (AMD EPYC).", "Our DFT code, r²SCAN single point with band energies (18 atoms, 64 k-points, bands at 4 k-points): 28 s on 4 vCPUs (AMD EPYC).", "Our DFT code, r²SCAN DFPT Γ-point phonons, permittivity and Born charges with their ground state (18 atoms, 36 k-points, further k-points of its own for the field's response): 55 s on 16 vCPUs (Intel Xeon).", "pydefect, finite-size charge corrections, 20 runs: 2 to 4 s each on 4 vCPUs, summing to 48 s.", "Its runs, timed or not, include those on the perfect crystal, and any on an element, but not those behind its hull of competing phases."]}}